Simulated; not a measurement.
{"formula": "TbH2Br", "space_group": "R-3m", "property": "band gap under pressure", "method": {"name": "r²SCAN+rVV10, from cells of slightly less and more volume with the shape and atoms relaxed, at 0 K", "program": "our DFT code", "known_error": "In our tests of r²SCAN on nine mostly stiff crystals without moments, the gap's dE/d ln V was on average 1.0 eV from the measured one and its dE/dP 7 meV per GPa, though a soft crystal's error per GPa can be many times that; none of those tests used our PAW files with 4f in the core."}, "notes": ["Its molecules, chains or layers are only weakly bound to one another, so the modulus, and any slope per GPa, is rough.", "With 4f held in the core, the band edges are those of the other electrons, and the real crystal may have a 4f level between them.", "The remaining notes are on the crystal's structure and ground state.", "Tb is calculated as trivalent, with its 4f electrons held in the core, so their moment and levels are left out. Its PAW file is pslibrary's, regenerated with an added f projector that was set by agreement with VASP.", "The gap in r²SCAN+rVV10 is typically 20 to 30% too narrow, by our tests."], "caution": "Some of these results are doubtful; see the notes after them.", "values": {"gap_slope_with_pressure_meV_per_GPa": -20.3, "gap_slope_with_log_volume_eV": 0.68, "least_direct_gap_slope_with_log_volume_eV": 0.28, "hydrostatic_bulk_modulus_GPa": 33.7}, "structure": {"cell": {"a": 3.755, "c": 30.834}, "sites": [["Tb", "6c", 0, 0, 0.1146], ["H", "6c", 0, 0, 0.1867], ["H", "6c", 0, 0, 0.4544], ["Br", "6c", 0, 0, 0.2816]], "relaxed_in": "r²SCAN+rVV10", "starting_structure": "a calculated one from the Materials Project"}, "ground_state": {"method": "r²SCAN+rVV10", "program": "our DFT code", "energy_above_hull_meV_per_atom": 0, "band_gap_eV": 1.99, "magnetic_order_without_4f_moments": "none"}, "notes_on_the_results": {"notes": ["With 2% less and more volume (steps of 0.02 in ln V), and the shape and atoms relaxed, the pressure changes by +0.76 and −0.59 GPa, which is a bulk modulus of 33.7 GPa. Each 1% of volume changes a by 0.16% and c by 0.68%.", "The r²SCAN+rVV10 gap changes by −11 meV when squeezed and by +16 meV when stretched, so dE/d ln V is 0.68 eV and dE/dP is −20.3 meV per GPa.", "The least direct gap changes by −5 meV when squeezed and by +6 meV when stretched, so its dE/d ln V is 0.28 eV and its dE/dP is −8.4 meV per GPa.", "A slope of under 1 eV in the volume is within the method's error, so even its sign is unsure."]}, "run_times": {"this_property": ["Our DFT code, r²SCAN+rVV10 relaxation in a fixed cell, 7 runs (8 atoms, 432 k-points): from 5 s (1 step) to 13 s (5 steps) on 16 vCPUs (AMD EPYC), summing to 55 s.", "Our DFT code, r²SCAN+rVV10 single point with band energies, 3 runs (8 atoms, 100 k-points, bands at 41 k-points): 10 to 11 s each on 4 vCPUs (AMD EPYC), summing to 31 s.", "Together these used 17 vCPU-minutes."]}}